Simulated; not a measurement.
{"formula": "Ca3Mg2Sb4", "space_group": "C2/m", "property": "orbital make-up of the electronic states", "method": {"name": "r²SCAN+rVV10, with Löwdin's projections of the states", "program": "our DFT code", "known_error": "In our tests on 61 crystals, our DFT code and VASP agreed within 0.05 eV on a centre and 1 point on a share nine times in ten, but another choice of orbitals often changes a share by 10 to 60% of itself, and typically moves a centre by 0.1 eV, or by 0.3 for an early metal's d and 0.7 for a metal's p."}, "notes": ["Our DFT code projects the states on free atoms' orbitals, made orthogonal by Löwdin's method, and our own script averages over energy, so counts and shares are approximate.", "A shell's centre is the mean energy of the middle 80% of its filled states, over all its element's atoms, and its marks are the means around their 10% and 90% points. Its count includes its share of the bonds, so a formally empty shell has one too.", "Energies are from the Fermi level, and states are counted down to −17 eV. A shell may have gaps between its marks, so its centre is a mean and needn't be a level. Weight in a distant band can pull a mark far out, and the centre too.", "Densities of states are of both spins, and are converged to about 5%, except beside narrow peaks and in dips. Those at the Fermi level are averaged over about 0.1 eV, so beside a steep edge they take in its tail.", "The rest of the states lies in shells that aren't named, such as most elements' outer s, or in no orbital, as between the atoms. Most metals' empty p shells aren't projected on, so their neighbours' counts and shares take in part of that weight.", "The empty d shell of Ca is projected on for the shares, and not for the counts.", "The d shell of Ca is wide enough to take in part of the neighbours' states, so its weight at the Fermi level can be too high.", "These states are calculated without spin–orbit coupling, which would split Sb 5p."], "structure": {"cell": {"a": 16.514, "b": 4.586, "c": 7.404, "beta": 112.9}, "sites": [["Ca", "2a", 0, 0, 0], ["Ca", "4i", 0.1397, 0, 0.5637], ["Mg", "4i", 0.3259, 0, 0.019], ["Sb", "4i", 0.212, 0, 0.2247], ["Sb", "4i", 0.4971, 0, 0.6913]], "relaxed_in": "r²SCAN+rVV10", "starting_structure": "a calculated one from the Alexandria database"}, "values": {"filled_shells": {"Sb 5s": {"electrons_per_atom": 1.8, "centre_eV": -8.97, "lower_mark_eV": -10.3, "upper_mark_eV": -6.5}, "Sb 5p": {"electrons_per_atom": 4.7, "centre_eV": -2.07, "lower_mark_eV": -3.8, "upper_mark_eV": -0.7}}, "states_at_the_fermi_level_per_eV_per_atom": 0.12, "mean_states_per_eV_per_atom_in_ranges_from_the_fermi_level": {"−1.5 to 0 eV": 0.56, "−0.3 to 0 eV": 0.21, "0 to 0.3 eV": 0.11, "0 to 1.5 eV": 0.12}, "shares_at_the_fermi_level_percent": {"Sb 5p": 67, "Ca 3d": 21, "Sb 5s": 4, "the rest": 8}, "states_at_the_fermi_level_per_eV_per_atom_of_its_element": {"Ca 3d": 0.077, "Sb 5s": 0.011, "Sb 5p": 0.18}}, "ground_state": {"method": "r²SCAN+rVV10", "program": "our DFT code", "energy_above_hull_meV_per_atom": 50, "magnetic_order": "none"}, "notes_on_the_results": {"notes": ["Within 1.5 eV of the Fermi level the density of states, per eV and atom and averaged over about 0.1 eV, is highest (0.83) at −1.30 eV. Within 1.5 eV of the Fermi level it is lowest (0.10) at +0.25 eV."]}, "run_times": {"this_property": ["Our DFT code, r²SCAN+rVV10 single point with density of states, 2 runs (9 atoms, 320 k-points, 2,250-point k-mesh for the density of states): 44 to 73 s each on 16 vCPUs (AMD EPYC).", "Of these, the runs added for the analysis of the shells (methods run: r²SCAN+rVV10) used 12 vCPU-minutes.", "Of these, the runs added for the analysis of the Fermi level (methods run: r²SCAN+rVV10) used 19 vCPU-minutes.", "A calculation may also rest on runs that weren't added for it."]}}